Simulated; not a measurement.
{"formula": "Y5ScAl4", "space_group": "P4/mmm", "property": "relaxed structure and formation energy", "method": {"name": "r²SCAN", "program": "dft", "known_error": "On alloys and other crystals with few anions or none in our tests, it missed measured formation enthalpies by 0.05 eV per atom and volumes by 1.5% on average. Its competing phases and elements may have used any of our builds. Put on one zero, their energies agreed within 0.13 meV per atom in nine of ten, but about one magnetic run in fifty ended in another state."}, "notes": ["A learned potential took the relaxation's first steps, and DFT finished it. No distortion of lower symmetry was looked for, except any that an order of spins or orbitals brings, so the crystal may be unstable against one.", "The hull is built from a list of measured and predicted phases of these elements, in the same method. Most of those were relaxed by a learned potential and then loosely by DFT, which in a few left the potential's cell as it was.", "In our tests the cohesive energies of 22 transition metals missed by 0.4 eV per atom on average, and a compound carries its elements' errors in proportion.", "The states at the Fermi level are averaged over about 0.1 eV.", "A label such as Y1 counts that element's sites, in the structure's order.", "The formation energy is relative to hcp Y (ferromagnetic in r²SCAN, unlike the real metal; the moments lower that metal by about 40 meV per Y atom), hcp Sc (ferromagnetic in r²SCAN, unlike the real metal; the moments lower that metal by about 40 meV per Sc atom) and fcc Al.", "Our list of phases has no other structure of this formula, so none was compared.", "r²SCAN can give a metal moments that are too large, or that the real one lacks, and can choose the wrong order."], "caution": "Some of these results are doubtful; see the notes after them.", "values": {"formation_energy_eV_per_atom": -0.346, "energy_above_hull_meV_per_atom": 58, "cohesive_energy_eV_per_atom": 4.25, "band_gap_eV": 0.0, "states_at_fermi_level_per_eV_per_atom": 0.38, "unenhanced_sommerfeld_coefficient_mJ_per_K2_per_mol_of_atoms": 0.9, "density_g_per_cm3": 4.02, "volume_Å3_per_atom": 24.69, "magnetic_order": "ferromagnetic", "kind_of_order_is_decided_in_this_method": false, "net_moment_μB_per_formula_unit": 2.15, "dimensions_of_bonding": 3, "is_polar": false, "nearest_neighbours_Å": {"Y–Al": 3.11, "Y–Sc": 3.42}, "neighbours": {"Y1": "8 Al at 3.12 Å and 6 Y (2 at 3.59 and 4 at 3.61 Å)", "Y2": "8 Al (4 at 3.12 and 4 at 3.14 Å) and 6 Y (1 at 3.59, 1 at 3.60 and 4 at 3.61 Å)", "Y3": "4 Al at 3.11 Å, 4 Sc at 3.42 Å and 5 Y (1 at 3.60 and 4 at 3.61 Å)", "Sc": "8 Y at 3.42 Å and 4 Sc at 3.61 Å", "Al1": "8 Y at 3.12 Å [cube]", "Al2": "8 Y (4 at 3.11 and 4 at 3.14 Å) [cube]"}, "shortest_distances_of_other_pairs_Å": {"Al–Al": 3.59}, "lowest_mixture_of_other_formulas": [{"formula": "Y3Al2", "space_group": "I4/mcm", "share_of_atoms": 0.786, "formation_energy_eV_per_atom": -0.4, "structure_is_by_analogy": true}, {"formula": "Sc2Al", "space_group": "P6_3/mmc", "share_of_atoms": 0.129, "formation_energy_eV_per_atom": -0.376, "structure_is_from": "the Materials Project"}, {"formula": "Y2ScAl3", "space_group": "P6_3/mmc", "share_of_atoms": 0.086, "formation_energy_eV_per_atom": -0.486, "structure_is_from": "our own calculations"}], "energy_above_that_mixture_meV_per_atom": 58}, "structure": {"cell": {"a": 3.611, "c": 18.934}, "sites": [["Y", "1a", 0, 0, 0], ["Y", "2g", 0, 0, 0.1897], ["Y", "2g", 0, 0, 0.3798], ["Sc", "1d", 0.5, 0.5, 0.5], ["Al", "2h", 0.5, 0.5, 0.0949], ["Al", "2h", 0.5, 0.5, 0.2858]], "relaxed_in": "r²SCAN", "before_relaxation": {"source": "a calculated one from the Alexandria database", "space_group": "P4/mmm", "cell": {"a": 3.592, "c": 19.019}, "sites": [["Y", "1a", 0, 0, 0], ["Y", "2g", 0, 0, 0.1913], ["Y", "2g", 0, 0, 0.3835], ["Sc", "1d", 0.5, 0.5, 0.5], ["Al", "2h", 0.5, 0.5, 0.0957], ["Al", "2h", 0.5, 0.5, 0.2884]]}}, "notes_on_the_results": {"notes": ["The magnetic order is undecided, since the lowest states are too close to rank with confidence."]}, "run_times": {"relaxation_and_ground_state": ["The learned potential PET-MAD, first guess at the structure, which DFT may not use (10 atoms): 13 s on 4 vCPUs (AMD EPYC).", "r²SCAN single point, 6 runs (10 atoms): from 9 s (128 k-points, light settings) to 25 s (162 k-points, spin-polarised, light settings) on 4 vCPUs (AMD EPYC), summing to 1.9 min.", "r²SCAN single point, 5 runs (spin-polarised): from 14 s (10 atoms, 392 k-points) to 36 s (20 atoms, 196 k-points) on 16 vCPUs (AMD EPYC), summing to 1.8 min.", "r²SCAN relaxation (10 atoms, 144 k-points, spin-polarised, 4 steps): 17 s on 16 vCPUs (AMD EPYC).", "r²SCAN single point (20 atoms, 64 k-points, spin-polarised, light settings): 43 s on 4 vCPUs (AMD EPYC).", "r²SCAN single point, 2 runs (20 atoms, spin-polarised, light settings): 18 s (81 k-points) and 75 s (64 k-points) on 16 vCPUs (AMD EPYC).", "r²SCAN single point with band energies (10 atoms, 392 k-points, bands at 124 k-points, spin-polarised): 23 s on 16 vCPUs (AMD EPYC).", "Together these used 76 vCPU-minutes."]}}